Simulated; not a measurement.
{"formula": "Ti2CrSi2", "space_group": "P4/mbm", "property": "electric field gradients and quadrupole couplings", "method": {"name": "r²SCAN", "program": "dft", "known_error": "In our tests on 74 crystals, none a known magnet or with a U, 83 quadrupole couplings lay typically 10% from the measured ones, but small ones can be far off, and in four salts with nearly degenerate d orbitals Fe's Mössbauer splittings were mostly 1.6 to 3 times too large."}, "notes": ["The gradients are for atoms at rest. Vzz is the tensor's principal value of largest size. A coupling is the size of eQVzz/h, for the isotope's tabulated quadrupole moment Q (Stone, IAEA, INDC(NDS)-0833, 2021).", "The gradients are those of the magnetic state, whose order, uneven filling of the orbitals or slight distortion can give a site a gradient or an asymmetry that the structure's symmetry forbids. Where it makes a site's atoms differ, the largest is given. An NQR line leaves out the hyperfine field of that order, which would split it.", "The remaining notes are on the crystal's structure and ground state.", "r²SCAN puts the magnetic metals Cr, Fe and Co too low in energy beside many of their compounds, so one that has been made can seem unstable, most of all where that element is among its competing phases.", "r²SCAN can give a metal moments that are too large, or that the real one lacks, and can choose the wrong order."], "caution": "Some of these results are doubtful; see the notes after them.", "structure": {"cell": {"a": 6.355, "c": 3.531}, "sites": [["Ti", "4g", 0.1707, 0.6707, 0], ["Cr", "2b", 0, 0, 0.5], ["Si", "4h", 0.3685, 0.8685, 0.5]], "relaxed_in": "r²SCAN", "starting_structure": "a calculated one from the Alexandria database"}, "values": {"sites": {"Ti": {"Vzz_1e21_V_per_m2": 1.49, "asymmetry": 0.24, "Vzz_axis": "along c", "isotope": "49Ti", "quadrupole_coupling_size_MHz": 8.92, "highest_NQR_line_MHz": 1.9}, "Cr": {"Vzz_1e21_V_per_m2": 2.52, "asymmetry": 0.0, "isotope": "53Cr", "quadrupole_coupling_size_MHz": 9.14, "highest_NQR_line_MHz": 4.57}, "Si": {"Vzz_1e21_V_per_m2": 1.75, "asymmetry": 0.03}}}, "ground_state": {"method": "r²SCAN", "program": "dft", "energy_above_hull_meV_per_atom": 46, "magnetic_order": "ferromagnetic"}, "notes_on_the_results": {"notes": ["At Cr and Si, a coarser mesh of k-points may change the gradient by up to a quarter, or by 0.04 × 10²¹ V/m² where it is small."]}, "run_times": {"this_property": ["r²SCAN single point with electric field gradients, 2 runs (10 atoms, spin-polarised): 26 s (1,274 k-points) and 78 s (2,592 k-points) on 16 vCPUs."]}}